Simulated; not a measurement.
{"formula": "Tl2SrPuCl8", "space_group": "P-1", "property": "magnetic ground state among collinear orders", "method": {"name": "r²SCAN+U (U = 1 eV on Pu)", "program": "dft", "known_error": "Our tests don't give its error for the magnetic order of a compound of Np or Pu, and it can choose the wrong order, or give one to a crystal that really has none."}, "notes": ["The moments are spins alone, and a site's is that within a sphere whose radius is about 0.4 of its atom's shortest bond.", "A label such as Cl3 counts that element's sites, in the structure's order.", "The values with spin–orbit coupling rest on a further run, with no atom moved and the spins started along c. All the others leave it out. A small change in an actinide's spin doesn't show that the coupling matters little.", "The moments on plutonium are the spins alone, without the orbital moment, which opposes the spin and is usually as large or larger. The real moments on plutonium, and their order, may be quite different, or they may vanish."], "caution": "Some of these results are doubtful; see the notes after them.", "values": {"magnetic_order": "ferromagnetic", "kind_of_order_is_decided_in_this_method": false, "net_moment_μB_per_formula_unit": 4.0, "magnetisation_T": 0.11, "site_moments_μB": {"Pu": 3.87, "Cl3": -0.04}, "with_spin_orbit": {"sizes_of_spin_moments_μB": {"Pu": 3.68}, "net_spin_moment_μB_per_formula_unit": 3.85}, "without_it_on_the_same_k_points": {"sizes_of_spin_moments_μB": {"Pu": 3.87}, "net_spin_moment_μB_per_formula_unit": 4.0}, "list_of_orders": [{"order": "spins opposed in all of the Pu–Pu pairs at 6.46 Å, all at 7.33 Å and none at 8.79 Å", "energy_meV_per_magnetic_atom": -1.0}, {"order": "spins opposed in all of the Pu–Pu pairs at 6.46 Å, all at 7.33 Å and all at 8.79 Å", "energy_meV_per_magnetic_atom": -1.0}, {"order": "spins opposed in all of the Pu–Pu pairs at 6.46 Å, none at 7.33 Å and none at 8.79 Å", "energy_meV_per_magnetic_atom": -1.0}, {"order": "spins opposed in none of the Pu–Pu pairs at 6.46 Å, all at 7.33 Å and all at 8.79 Å", "energy_meV_per_magnetic_atom": -0.4}, {"order": "parallel spins", "energy_meV_per_magnetic_atom": 0}]}, "structure": {"cell": {"a": 6.463, "b": 7.333, "c": 8.788, "alpha": 90.75, "beta": 90.38, "gamma": 93.9}, "sites": [["Tl", "2i", 0.4876, 0.4901, 0.7513], ["Sr", "1a", 0, 0, 0], ["Pu", "1b", 0, 0, 0.5], ["Cl", "2i", 0.1204, 0.7899, 0.2737], ["Cl", "2i", 0.13, 0.7974, 0.7241], ["Cl", "2i", 0.3449, 0.1913, 0.4847], ["Cl", "2i", 0.3621, 0.2424, 0.0058]], "relaxed_in": "r²SCAN+U (U = 1 eV on Pu)", "starting_structure": "a calculated one from the Alexandria database"}, "ground_state": {"method": "r²SCAN+U", "program": "dft", "energy_above_hull_meV_per_atom": 68}, "notes_on_the_results": {"notes": ["By their coarse meshes of k-points, the list's energies can be several meV off.", "The crystal's relaxation began in space group P2/m with 12 atoms in the primitive cell, and didn't keep that symmetry.", "The magnetic order is undecided, since the lowest states are too close to rank with confidence. One of them has opposed spins and no net moment, and the values are for another.", "No state is clearly lower than this one, of those found from 12 collinear starts. The list's distances and energies, per Pu, are from rougher runs with fewer k-points, on the structure relaxed from parallel spins. With the full k-points, and relaxed only where that promised a gain, the best other state lies 0.2 meV per Pu lower. That is so slight that parallel spins are shown by convention. The list leaves out further states, from −0.3 up.", "The electrons with a U may settle in several states, and this is the lowest that a search found in this cell. The orbitals with a U have less symmetry than the starting structure, and the atoms were free to follow. An order of f orbitals can distort a crystal far more here than it really does."]}}